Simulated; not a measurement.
{"formula": "V11W2", "space_group": "R-3m", "property": "relaxed structure and formation energy", "method": {"name": "r²SCAN", "program": "dft", "known_error": "On magnetic metals in our tests, it missed measured formation enthalpies by 0.08 eV per atom and volumes by 2% on average. Its competing phases and elements may have used any of our builds. Put on one zero, their energies agreed within 0.13 meV per atom in nine of ten, but about one magnetic run in fifty ended in another state."}, "notes": ["A learned potential took the relaxation's first steps, and DFT finished it. No distortion of lower symmetry was looked for, except any that an order of spins or orbitals brings, so the crystal may be unstable against one.", "The values with spin–orbit coupling rest on a further run, with no atom moved and the spins started along c. All the others leave it out.", "The hull is built from a list of measured and predicted phases of these elements, in the same method. Most of those were relaxed by a learned potential and then loosely by DFT, which in a few left the potential's cell as it was.", "In our tests the cohesive energies of 22 transition metals missed by 0.4 eV per atom on average, and a compound carries its elements' errors in proportion.", "The states at the Fermi level are averaged over about 0.1 eV.", "A label such as V1 counts that element's sites, in the structure's order.", "The formation energy is relative to bcc V and bcc W.", "Our list of phases has no other structure of this formula, so none was compared.", "r²SCAN can give a metal moments that are too large, or that the real one lacks, and can choose the wrong order."], "structure": {"cell": {"a": 4.877, "c": 26.324}, "sites": [["V", "3a", 0, 0, 0], ["V", "6c", 0, 0, 0.3523], ["V", "6c", 0, 0, 0.4562], ["V", "18h", 0.1649, 0.8351, 0.742], ["W", "6c", 0, 0, 0.1674]], "relaxed_in": "r²SCAN", "before_relaxation": {"source": "a calculated one from the Open Quantum Materials Database", "space_group": "R-3m", "cell": {"a": 4.89, "c": 26.162}, "sites": [["V", "3a", 0, 0, 0], ["V", "6c", 0, 0, 0.3526], ["V", "6c", 0, 0, 0.4564], ["V", "18h", 0.1647, 0.8353, 0.7416], ["W", "6c", 0, 0, 0.1674]]}}, "values": {"formation_energy_eV_per_atom": 0.042, "energy_above_hull_meV_per_atom": 77, "cohesive_energy_eV_per_atom": 5.14, "band_gap_eV": 0.0, "states_at_fermi_level_per_eV_per_atom": 0.59, "unenhanced_sommerfeld_coefficient_mJ_per_K2_per_mol_of_atoms": 1.4, "density_g_per_cm3": 8.53, "volume_Å3_per_atom": 13.9, "magnetic_order": "antiferromagnetic", "kind_of_order_is_decided_in_this_method": true, "net_moment_μB_per_formula_unit": 0.0, "formation_energy_with_spin_orbit_eV_per_atom": 0.046, "band_gap_with_spin_orbit_eV": 0.0, "states_at_fermi_level_with_spin_orbit_per_eV_per_atom": 0.6, "dimensions_of_bonding": 3, "is_polar": false, "nearest_neighbours_Å": {"V–V": 2.31, "V–W": 2.76}, "neighbours": {"V1": "12 V (6 at 2.44 and 6 at 2.86 Å) [icosahedron]", "V2": "16 V at 2.73 to 2.99 Å", "V3": "8 V (1 at 2.31, 1 at 2.73 and 6 at 2.74 Å) and 6 W (3 at 3.04 and 3 at 3.05 Å)", "V4": "10 V at 2.41 to 2.85 Å and 2 W at 2.76 and 2.81 Å [icosahedron]", "W": "12 V at 2.76 to 3.05 Å and 3 W at 2.82 Å"}, "lowest_mixture_of_other_formulas": [{"formula": "V9W", "space_group": "P2_1/m", "share_of_atoms": 0.769, "formation_energy_eV_per_atom": -0.027, "structure_is_by_analogy": true}, {"formula": "V2W", "space_group": "P-3m1", "share_of_atoms": 0.231, "formation_energy_eV_per_atom": -0.06, "structure_is_from": "Alexandria"}], "energy_above_that_mixture_meV_per_atom": 77}, "run_times": {"relaxation_and_ground_state": ["The learned potential PET-OMat, first guess at the structure, which DFT may not use (13 atoms): 7 s on 4 vCPUs (Intel Xeon).", "r²SCAN single point, 10 runs (13 atoms): from 16 s (196 k-points, light settings) to 81 s (196 k-points, spin-polarised, light settings) on 4 vCPUs (Intel Xeon), summing to 6.9 min.", "r²SCAN single point, 7 runs (spin-polarised): from 10 s (13 atoms, 196 k-points, light settings) to 2.5 min (26 atoms, 256 k-points) on 16 vCPUs (Intel Xeon), summing to 5.3 min.", "r²SCAN relaxation, 2 runs (256 k-points, spin-polarised): 19 s (13 atoms, 6 steps) and 4.2 min (26 atoms, 5 steps) on 16 vCPUs (Intel Xeon).", "r²SCAN single point (26 atoms, 128 k-points, spin-polarised, light settings): 3.4 min on 16 vCPUs (Intel Xeon).", "r²SCAN single point with band energies (26 atoms, 256 k-points, bands at 193 k-points, spin-polarised): 3.7 min on 16 vCPUs (Intel Xeon).", "r²SCAN single point with density of states (26 atoms, 64 k-points, 512-point k-mesh for the density of states, spin-polarised): 1.8 min on 16 vCPUs (Intel Xeon).", "r²SCAN+SOC single point with density of states (26 atoms, 64 k-points, 512-point k-mesh for the density of states): 5.8 min on 16 vCPUs (Intel Xeon).", "Together these used 7.0 vCPU-hours."]}}